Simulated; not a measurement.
{"formula": "Sr2Zn3Al", "space_group": "Cm", "property": "electric field gradients and quadrupole couplings", "method": {"name": "r²SCAN", "program": "dft", "known_error": "In our tests on 74 crystals, 83 quadrupole couplings of various elements lay typically 10% from the measured ones, and within 25% four times in five, though small ones can be far off."}, "notes": ["The gradients are for atoms at rest. Vzz is the tensor's principal value of largest size. A coupling is the size of eQVzz/h, for the isotope's tabulated quadrupole moment Q (Stone, IAEA, INDC(NDS)-0833, 2021). A site's number counts its element's sites in the structure's order."], "structure": {"cell": {"a": 10.983, "b": 4.66, "c": 7.794, "beta": 133.59}, "sites": [["Sr", "2a", 0, 0, 0], ["Sr", "2a", 0.0957, 0, 0.6065], ["Zn", "2a", 0.3772, 0, 0.5784], ["Zn", "2a", 0.3882, 0, 0.1979], ["Zn", "2a", 0.7181, 0, 0.0448], ["Al", "2a", 0.7117, 0, 0.4021]], "relaxed_in": "r²SCAN", "starting_structure": "a calculated one from the Alexandria database"}, "values": {"sites": {"Sr1": {"Vzz_1e21_V_per_m2": 3.4, "asymmetry": 0.06, "isotope": "87Sr", "quadrupole_coupling_size_MHz": 25.1, "highest_NQR_line_MHz": 4.18}, "Sr2": {"Vzz_1e21_V_per_m2": 2.68, "asymmetry": 0.67, "isotope": "87Sr", "quadrupole_coupling_size_MHz": 19.8, "highest_NQR_line_MHz": 3.17}, "Zn1": {"Vzz_1e21_V_per_m2": 6.11, "asymmetry": 0.71, "isotope": "67Zn", "quadrupole_coupling_size_MHz": 18.0, "highest_NQR_line_MHz": 5.0}, "Zn2": {"Vzz_1e21_V_per_m2": 4.66, "asymmetry": 0.45, "isotope": "67Zn", "quadrupole_coupling_size_MHz": 13.7, "highest_NQR_line_MHz": 3.97}, "Zn3": {"Vzz_1e21_V_per_m2": 0.36, "asymmetry": 0.25, "isotope": "67Zn", "quadrupole_coupling_size_MHz": 1.07, "highest_NQR_line_MHz": 0.317}, "Al": {"Vzz_1e21_V_per_m2": 0.88, "asymmetry": 0.18, "Vzz_axis": "at 81° to its shortest bond (to Zn)", "isotope": "27Al", "quadrupole_coupling_size_MHz": 3.14, "highest_NQR_line_MHz": 0.935}}}, "ground_state": {"method": "r²SCAN", "program": "dft", "energy_above_hull_meV_per_atom": 8, "magnetic_order": "none"}, "notes_on_the_results": {"notes": ["By Löwdin's projections, Al's p orbital along the axis of Vzz holds 1.00 electrons, and the two across it 1.01 each on average. These counts move charge from anions to cations, so they compare only between sites with like neighbours, and to about 0.03 electron. In our tests an imbalance of under 0.2 electron followed the gradient poorly.", "At Sr1, Sr2, Zn1, Zn2 and Zn3, a coarser mesh of k-points may change the gradient by up to a quarter, or by 0.04 × 10²¹ V/m² where it is small."]}, "run_times": {"this_property": ["r²SCAN single point with electric field gradients, 2 runs (6 atoms): 19 s (1,296 k-points) and 38 s (2,916 k-points) on 16 vCPUs (AMD EPYC).", "r²SCAN single point (6 atoms, 672 k-points): 45 s on 4 vCPUs (AMD EPYC).", "Together these used 18 vCPU-minutes."]}}